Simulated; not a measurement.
{"formula": "PtCu", "space_group": "P-6m2", "property": "plasma frequency and Fermi velocity", "method": {"name": "r²SCAN", "program": "The DFT code and BoltzTraP2 26.3.1", "known_error": "In our tests on 28 metals, its plasma frequencies missed the measured ones by 13% in the median and were mostly too high, most of all in the magnets Fe and FeSn, at 1.7 and 2.6 times the measured."}, "notes": ["BoltzTraP2 interpolated the bands from 488 irreducible k-points. The sums over the Fermi surface are at 300 K, without spin–orbit coupling. The plasma frequency is Drude's, unscreened. All electrons are taken to have one mean free path λ, which isn't calculated. Correlations that make electrons heavier are left out."], "structure": {"cell": {"a": 2.71, "c": 4.295}, "sites": [["Pt", "1a", 0, 0, 0], ["Cu", "1d", "1/3", "2/3", 0.5]], "relaxed_in": "r²SCAN", "starting_structure": "a calculated one from the Open Quantum Materials Database"}, "values": {"plasma_frequency_eV": 7.24, "rms_fermi_velocity_1e5_m_per_s": 8.44, "resistivity_times_mean_free_path_1e-16_ohm_m2": 8.07, "lowest_plasma_frequency_eV": 5.11, "highest_plasma_frequency_eV": 8.1, "resistivity_times_mean_free_path_along_best_axis_1e-16_ohm_m2": 6.67, "resistivity_times_mean_free_path_along_worst_axis_1e-16_ohm_m2": 13.9}, "ground_state": {"method": "r²SCAN", "program": "dft", "energy_above_hull_meV_per_atom": 23, "magnetic_order": "none"}, "notes_on_the_results": {"notes": ["The plasma frequency is 8.10 eV in the ab plane and 5.11 along c, with a root mean square of 7.24. On their own k-mesh, these sums have 0.38 states per eV and atom at the Fermi level.", "The resistivity times λ is 6.67 × 10⁻¹⁶ Ω m² in the ab plane and 13.9 along c, with a harmonic mean of 8.07.", "The remaining notes are on the crystal's structure and ground state.", "The crystal lies 23 meV per atom above another structure of this formula, one from the Materials Project in space group R-3m."]}, "run_times": {"this_property": ["r²SCAN single point with band energies, 3 runs (2 atoms, 2,025 k-points): from 8 s (bands at 198 k-points) to 10 s (bands at 320 k-points) on 4 vCPUs, summing to 26 s.", "BoltzTraP2, band interpolation and Boltzmann transport, 2 runs (2 atoms, 3 bands): 8 s (198 irreducible k-points) and 8 s (488 irreducible k-points) on 4 vCPUs.", "Together these used 2.8 vCPU-minutes."]}}